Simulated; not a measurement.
{"formula": "Hf2Si", "space_group": "I4/mcm", "property": "electron–phonon coupling and superconductivity", "method": {"name": "Harmonic phonons and their coupling to the electrons by linear response in PBEsol, with spin–orbit coupling, and then the isotropic Eliashberg equations, with an assumed μ* of 0.13, the conventional value (arXiv:cond-mat/9604124), which we take at the phonons' root mean square energy", "program": "dft", "known_error": "In our tests on 11 heavy superconductors it gave 0.4 to 3.4 times the measured transition temperatures, and typically 0.8 times."}, "notes": ["The mesh of phonons stands for a supercell 15 Å wide. The electrons' smearing of 0.4 eV, with which the phonons were calculated, can hide a weak charge-density wave. For the sums over the Fermi surface, the phonons and their coupling were interpolated onto a much denser mesh.", "A transition temperature of zero means that none was found down to 0.1 K.", "It's in PBEsol since the DFT code's linear response in r²SCAN doesn't take spin–orbit coupling."], "caution": "Some of these results are doubtful; see the notes after them.", "values": {"electron_phonon_coupling_lambda": 0.24, "lambda_by_the_element_that_moves": {"Hf": 0.21, "Si": 0.03}, "three_lowest_branches_share_of_lambda_percent": 17, "most_strongly_coupled_share_of_the_zone_that_gives_half_of_lambda_percent": 22, "superconducting_temperature_K": 0.0, "superconducting_temperature_at_other_mu_star_K": {"0.10": 0, "0.16": 0}, "superconducting_temperature_anisotropic_K": 0.0, "sommerfeld_coefficient_with_phonon_enhancement_mJ_per_K2_per_mol_of_formula_units": 3.9, "states_of_both_spins_at_fermi_level_per_eV_per_atom": 0.44, "plasma_energy_eV": 3.5, "root_mean_square_fermi_speed_1e6_m_per_s": 0.44, "coupling_weighted_logarithmic_mean_phonon_energy_meV": 16, "coupling_weighted_root_mean_square_phonon_energy_meV": 20, "lambda_times_mean_square_phonon_energy_meV2": 100, "phonon_energy_below_which_half_of_lambda_lies_meV": 15, "highest_phonon_energy_meV": 44}, "structure": {"cell": {"a": 6.556, "c": 5.172}, "sites": [["Hf", "8h", 0.1568, 0.6568, 0], ["Si", "4a", 0, 0, 0.25]], "relaxed_in": "r²SCAN", "starting_structure": "a calculated one from the Materials Project"}, "ground_state": {"method": "r²SCAN", "program": "dft", "energy_above_hull_meV_per_atom": 0, "magnetic_order": "none"}, "notes_on_the_results": {"notes": ["The values aren't for the structure given, but for the one to which it relaxes again in PBEsol without spin–orbit coupling, where its volume is 1.9% smaller.", "With an eighth of the points on the mesh for the Fermi surface, λ comes out 3% lower. The full mesh's density of states is within 3% of the converged one. The phonons' own mesh wasn't refined. The phonons were calculated directly at none of the wavevectors that would double the primitive cell, so an instability there could be missed."]}, "run_times": {"this_property": ["PBEsol single point, 2 runs (6 atoms): 5 s (96 k-points) and 8 s (768 k-points) on 4 vCPUs (Intel Xeon).", "PBEsol relaxation (6 atoms, 7×7×7 k-mesh, 6 steps): 6 s on 4 vCPUs (AMD EPYC 9R45).", "PBEsol+SOC DFPT electron–phonon coupling with its ground state, Boltzmann resistivity and Eliashberg equations (6 atoms, 6×6×6 k-mesh, 3×3×3 q-mesh, 16×16×16 fine k- and q-mesh): 14 h on 60 vCPUs (Intel Xeon).", "Together these used 842 vCPU-hours."]}}